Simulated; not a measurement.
{"formula": "Sc2O3", "space_group": "Ia-3", "property": "relaxed structure and ground state", "method": {"name": "AM05", "program": "VASP 6.6.1", "in_general": "The crystal is relaxed with density functional theory in VASP, a plane-wave PAW code, using AM05, a GGA functional, with spin. DFT starts from a learned potential's guess (PET-MAD or PET-OMat) where that lies near the starting structure, and from the starting structure too where the guess goes far. A few collinear magnetic orders are tried wherever a moment survives, and the relaxation keeps the starting symmetry unless such an order lowers it. All this is at 0 K, for perfectly ordered crystals, without zero-point energy, spin–orbit coupling, a Hubbard U or long-range dispersion forces. VASP gives the energies, forces and stresses, and our own optimiser moves the atoms and the cell, with the stress corrected for the finite cutoff."}, "values": {"volume_Å3_per_atom": 11.76, "density_g_per_cm3": 3.89, "band_gap_eV": 3.87, "least_direct_gap_eV": 3.87, "magnetic_order": "none"}, "structure": {"cell": {"a": 9.798}, "sites": [["Sc", "8a", 0, 0, 0], ["Sc", "24d", 0.2865, 0, 0.25], ["O", "48e", 0.0956, 0.1414, 0.6312]], "relaxed_in": "AM05", "starting_structure": "a measured one from the Crystallography Open Database", "before_relaxation": {"space_group": "Ia-3", "cell": {"a": 9.835}, "sites": [["Sc", "8a", 0, 0, 0], ["Sc", "24d", 0.2849, 0, 0.25], ["O", "48e", 0.0954, 0.1412, 0.6313]]}}, "measured": ["Measured at an unlisted temperature: a = 9.835 Å (Crystal Growth & Design, 2010; COD 4501808). The relaxed volume is 1.1% smaller. In the measured cell, the relaxed fractional coordinates put every atom within 0.02 Å of its measured place."], "notes_on_the_results": {"notes": ["Relaxed Sc₂O₃: space group Ia-3, 40 atoms in the primitive cell, 11.76 Å³ per atom, 3.89 g/cm³", "Neighbours: Sc1 has 6 O at 2.11 Å [ScO₆ octahedron, angles 81 to 99°]. Sc2 has 6 O (2 at 2.08, 2 at 2.11 and 2 at 2.15 Å). O has 4 Sc (1 at 2.08, 2 at 2.11 and 1 at 2.15 Å). The shortest Sc–Sc distance is 3.22 Å.", "Elemental O couldn't be calculated in AM05, so there is no formation energy.", "Magnetism: no moments survive from a start with parallel spins.", "Band gap (AM05): 3.87 eV, direct, at Γ."]}, "run_times": {"this_calculation": ["The learned potential PET-MAD, first guess at the structure, which DFT may not use (40 atoms): 12 s on 4 vCPUs (AMD EPYC).", "VASP, AM05 single point, 2 runs (40 atoms): 3.5 min (3×3×3 k-mesh, spin-polarised, light settings) and 7.6 min (4×4×4 k-mesh) on 32 vCPUs (AMD EPYC).", "The learned potential PET-OMat, finite-difference Hessian to precondition DFT's relaxation (40 atoms): 13 s on 4 vCPUs (AMD EPYC).", "VASP, AM05 relaxation (40 atoms, 3×3×3 k-mesh, 3 steps): 6.9 min on 32 vCPUs (AMD EPYC).", "VASP, AM05 single point with band energies (40 atoms, 3×3×3 k-mesh, bands at 27 k-points): 15 min on 32 vCPUs (AMD EPYC).", "Together these used 18 vCPU-hours."]}}